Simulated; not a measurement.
{"conductor": "Al3Sc (L12)", "boundary": "Σ3 (110) twist boundary", "disorientation_deg": 60.0, "series": ["The resistance of grain boundaries in Al3Sc (L12): twist on (110)", "The resistance of the Σ3 (110) twist boundary in cubic conductors"], "method": "Landauer transmission at zero bias between two semi-infinite perfect crystals, from plane-wave PAW DFT in our DFT code, in r²SCAN, PBEsol and LAK (the meta-GGA of Lebeda, Aschebrock and Kümmel), all on one structure. The junction's potential comes from a slab of 206 atoms, with about 15 Å or more of each crystal, k-points that span 38 Å or more, a Gaussian smearing of 0.1 eV and no search for lower electronic states. The program then solved that slab again with Fermi–Dirac occupations at 300 K, on k-points that it chose for an error of 1% in the resistance (280 inequivalent ones in r²SCAN, where the table of runs counts the first run's). Each crystal's potential comes from a bulk run of its own. The plane waves fade out smoothly around 330 eV in r²SCAN, 300 eV in PBEsol and 570 eV in LAK. The conductance per area, G, is averaged over the electrons' energies at 300 K, with the atoms at rest, and is summed over 680 inequivalent k-points in r²SCAN, which the program refined. With G₁ and G₂ the perfect crystals' ballistic conductances, the specific resistance is 1/G − (1/G₁ + 1/G₂)/2, a formula that takes the arriving electrons' directions to be randomised. 1 fΩ m² is 10⁻¹⁵ Ω m².", "structure_found_by": "The clean boundary is flat, ordered and at 0 K. 2,072 trials on interatomic potentials, ranked by the learned potential PET-MAD, proposed its forms, at the crystal's own composition. r²SCAN relaxed the best in a periodic bicrystal, whose boundaries are about 14 Å apart, and this is the lowest that ended soundly, or the simplest that ties with it. It was then set between two perfect crystals at r²SCAN's lattice, which were held at the offset of that bicrystal's grains, and r²SCAN relaxed the 21 Å between them again, in a slab with about 7 Å or more of each.", "tests": "On 15 ordered grain boundaries in 11 conductors, 25 Å of each crystal in the slab changed the resistance by at most 0.5%. Relaxing a region about 10 Å thicker around each of those boundaries changed its resistance by at most 2%. As a second code, SIESTA with TBtrans repeated 200 of our smaller ordered boundaries in PBEsol, on the same structures and by the same formula. Of those, 95 had a guest, and 183 were drawn at random. It gave no result on 2 more. Our DFT code's whole resistance differed from SIESTA's by a median 1.3%, and by at most 20%.", "lab_check": "We found no usable measurement of the resistance of a boundary or fault in such a compound. On elemental metals' clean boundaries this method missed its lab check, as in earlier studies, since real polycrystals resisted up to several times as much.", "results": {"r²SCAN": {"specific_resistance_fOhm_m2": 2.2, "conductance_per_fOhm_m2": 0.2532, "perfect_crystal's_ballistic_conductance_per_fOhm_m2": 0.572, "percent_of_channels_reflected": 55.7, "percent_that_must_reflect_for_want_of_a_channel_at_the_same_wavevector_of_this_cell": 10.0, "program's_estimate_of_the_k_sum's_error_in_the_conductance_percent": 0.5}, "PBEsol": {"specific_resistance_fOhm_m2": 2.16, "conductance_per_fOhm_m2": 0.2561, "perfect_crystal's_ballistic_conductance_per_fOhm_m2": 0.574, "percent_of_channels_reflected": 55.4, "percent_that_must_reflect_for_want_of_a_channel_at_the_same_wavevector_of_this_cell": 10.0, "program's_estimate_of_the_k_sum's_error_in_the_conductance_percent": 0.5}, "LAK": {"specific_resistance_fOhm_m2": 2.23, "conductance_per_fOhm_m2": 0.2508, "perfect_crystal's_ballistic_conductance_per_fOhm_m2": 0.57, "percent_of_channels_reflected": 56.0, "percent_that_must_reflect_for_want_of_a_channel_at_the_same_wavevector_of_this_cell": 9.0, "program's_estimate_of_the_k_sum's_error_in_the_conductance_percent": 0.5}}, "range_across_methods_as_percent_of_their_mean": 3.3, "resistivity_that_one_such_boundary_across_a_line_every_10_nm_would_add_uOhm_cm": {"r²SCAN": 22.0, "PBEsol": 21.6, "LAK": 22.3}, "copper_calculated_likewise": {"boundary": "Σ5 (210)[001] symmetric tilt boundary", "specific_resistance_fOhm_m2": {"r²SCAN": 0.142, "PBEsol": 0.14, "LAK": 0.146}, "this_boundary's_over_that": {"r²SCAN": 15, "PBEsol": 15, "LAK": 15}}, "the_boundary": {"about": "In r²SCAN, for the clean boundary in the periodic bicrystal. A bond joins unlike atoms within 3.61 Å. An atom is disturbed if its neighbours lie, as a root mean square, over a tenth of the shortest bond from their places in either grain.", "lattice_constants_A": [4.087, 4.087, 4.087], "energy_J_m2": 1.082, "excess_volume_A3_per_A2": 0.46, "repeat's_area_A2": 70.9, "the_boundary's_plane_is": "no mirror or glide plane", "disturbed_atoms_per_nm2": 32.5, "net_bonds_missing_per_nm2": 8.5, "shortest_distances_A": {"bicrystal": {"Al–Al": 2.63, "Al–Sc": 2.71, "Sc–Sc": 3.09}, "bulk": {"Al–Al": 2.89, "Al–Sc": 2.89, "Sc–Sc": 4.09}}}, "its_electrons": {"method": "r²SCAN", "percent_reflected_at_0.15_eV_below_the_Fermi_level_at_it_and_0.15_eV_above": [55, 56, 57], "least_and_most_Bader_charge_e": {"between_the_crystals": {"Al": [-0.65, -0.27], "Sc": [1.22, 1.33]}, "in_the_lower_crystal": {"Al": -0.42, "Sc": 1.26}}}, "structure": {"repeat_in_the_plane_A": [[10.0101, 0.0, 0.0], [0.0, 7.0782, 0.0]], "lower_crystal": {"fills_the_heights_below_A": 2.655, "vectors_A": [[3.3367, -2.3594, 0.0], [3.3367, 4.7188, 0.0], [-1.6684, -2.3594, 2.8897]], "atoms_A": [["Sc", 5.839, 8.258, 4.822], ["Al", 6.673, 5.899, 6.267], ["Al", 8.342, 8.258, 6.267], ["Al", 5.839, 8.258, 7.712]]}, "atoms_between_A": [["Al", 8.343, 1.184, 3.383], ["Al", -0.003, 3.536, 3.384], ["Al", 1.669, 5.899, 3.381], ["Al", 3.335, 1.177, 3.383], ["Al", 5.008, 3.541, 3.385], ["Al", 6.671, 5.897, 3.382], ["Al", 7.51, 3.538, 4.837], ["Al", 0.831, 1.184, 4.827], ["Al", 4.171, 5.898, 4.832], ["Sc", 5.838, 1.181, 4.828], ["Sc", 9.171, 5.904, 4.827], ["Sc", 2.507, 3.535, 4.824], ["Al", 1.671, 5.897, 6.262], ["Al", 6.666, 5.9, 6.277], ["Al", -0.001, 3.538, 6.278], ["Al", 5.006, 3.534, 6.291], ["Al", 3.343, 1.186, 6.285], ["Al", 8.333, 1.185, 6.28], ["Sc", 0.834, 1.175, 7.702], ["Al", 9.172, 5.896, 7.705], ["Al", 2.507, 3.53, 7.72], ["Sc", 4.164, 5.902, 7.72], ["Al", 5.831, 1.189, 7.748], ["Sc", 7.511, 3.538, 7.742], ["Al", 1.658, 5.888, 9.139], ["Al", 6.667, 5.919, 9.155], ["Al", 8.332, 1.186, 9.178], ["Al", 0.004, 3.496, 9.19], ["Al", 3.328, 1.196, 9.192], ["Al", 5.011, 3.53, 9.209], ["Sc", 9.176, 5.856, 10.537], ["Al", 4.166, 5.904, 10.563], ["Sc", 2.527, 3.559, 10.624], ["Al", 0.815, 1.193, 10.638], ["Al", 7.517, 3.494, 10.674], ["Sc", 5.774, 1.187, 10.742], ["Al", 1.648, 5.924, 11.96], ["Al", 6.685, 5.842, 11.958], ["Al", 8.407, 1.197, 12.009], ["Al", 0.109, 3.444, 12.162], ["Al", 4.995, 3.53, 12.208], ["Al", 3.056, 1.3, 12.287], ["Sc", 4.168, 6.007, 13.286], ["Al", 9.224, 5.96, 13.294], ["Sc", 7.602, 3.589, 13.613], ["Al", 2.65, 3.634, 13.763], ["Al", 5.092, 1.511, 14.147], ["Al", 9.714, 1.5, 14.375], ["Al", 1.575, 6.21, 14.575], ["Al", 6.595, 6.272, 14.608], ["Al", 0.46, 3.835, 15.549], ["Sc", 5.424, 3.87, 15.795], ["Al", 7.305, 1.556, 15.8], ["Sc", 2.345, 1.564, 15.798], ["Al", 4.008, 6.32, 15.974], ["Sc", 9.025, 6.262, 16.02], ["Al", 8.071, 3.851, 17.142], ["Al", 9.795, 1.578, 17.273], ["Al", 4.778, 1.555, 17.3], ["Al", 3.061, 3.912, 17.306], ["Al", 6.467, 6.233, 17.355], ["Al", 1.47, 6.306, 17.359], ["Sc", 0.568, 3.916, 18.693], ["Al", 5.598, 3.894, 18.736], ["Sc", 7.286, 1.554, 18.751], ["Al", 2.266, 1.572, 18.748], ["Sc", 3.948, 6.274, 18.782], ["Al", 8.951, 6.278, 18.79], ["Al", 8.105, 3.909, 20.184], ["Al", 3.093, 3.902, 20.185], ["Al", 1.439, 6.269, 20.214], ["Al", 6.442, 6.272, 20.213], ["Al", 9.784, 1.562, 20.191], ["Al", 4.77, 1.565, 20.192], ["Al", 7.282, 1.558, 21.645], ["Al", 3.938, 6.27, 21.649], ["Al", 0.599, 3.908, 21.634], ["Sc", 8.944, 6.27, 21.652], ["Sc", 5.606, 3.909, 21.651], ["Sc", 2.273, 1.553, 21.659], ["Al", 1.436, 6.268, 23.096], ["Al", 9.774, 1.559, 23.091], ["Al", 8.114, 3.907, 23.088], ["Al", 6.442, 6.273, 23.098], ["Al", 4.776, 1.552, 23.094], ["Al", 3.101, 3.914, 23.092]], "upper_crystal": {"fills_the_heights_above_A": 23.823, "vectors_A": [[3.3367, 2.3594, 0.0], [-3.3367, 4.7188, 0.0], [1.6684, -2.3594, 2.8897]], "atoms_A": [["Sc", 7.276, 1.553, 18.766], ["Al", 9.778, 1.553, 20.211], ["Al", 8.11, 3.912, 20.211], ["Al", 7.276, 1.553, 21.656]]}}, "run_times": ["r²SCAN relaxation between two leads, in our DFT code (146 atoms): 13 s on one H200.", "r²SCAN transmission in our DFT code (206 atoms): 364 s on one H200.", "PBEsol transmission in our DFT code (206 atoms): 350 s on one H200.", "LAK transmission in our DFT code (206 atoms): 1,881 s on one H200."]}